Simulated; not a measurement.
{"fragment": "N(CH3)2", "formula": "C2H6N", "face": "IrAl(110)", "about": "Part of a network of reactions for the thermal atomic layer deposition of IrAl on itself. The slab was cut from the crystal at rev-vdW-DF2's lattice (a = 3.006 Å), and is 6.5 Å thick, with its lowest 50% of atoms held and Al and Ir outermost. In rev-vdW-DF2 it had the lowest surface energy, by only 1 to 3%, of 8 endings of 5 low-index faces that aren't polar, each in its smallest cell, at chemical potentials midway between those of the film's equilibria with its two neighbouring solids. In rev-vdW-DF2's tests of this slab with Cl, CO and an adatom, a finer k-mesh than the energies' moved an energy of adsorption by up to 0.04 eV (2.2%), a wider cell (where the site was the same) by 0.02 eV (1.0%), and more held layers by 0.08 eV (4.1%), where the percentages are of those energies' mean size.", "method": "Plane-wave PAW DFT. rev-vdW-DF2 made the structures and vibrations, from starts that learned potentials proposed, and r²SCAN+rVV10, optB88-vdW and RPBE are single points on those structures. optB88-vdW is close kin to rev-vdW-DF2, so their agreement shows little, and RPBE has no dispersion, so it binds large fragments too weakly. A star marks what is adsorbed. Each fragment is alone in its cell on a clean face, where a film that grows is crowded and rough. Energies are electronic, with no zero-point energy unless they say so. The slab is Al32Ir32, with its lowest 32 atoms held, in a cell of 1.02 nm² by 22.5 Å, with a dipole correction. Its k-mesh is 2×2 shifted for structures and 3×3 for energies, which are extrapolated from a Gaussian smearing of 0.2 eV. Each energy had a search for lower electronic states. rev-vdW-DF2's also tested for a magnet, and the other methods have spin only where it found one. Free molecules and solids were relaxed in rev-vdW-DF2 too, in cells and meshes of their own, and each method has one cutoff for them and the slab. Atoms count as bonded within 1.22 times the sum of their covalent radii plus 0.1 Å, and hollows of different stacking aren't told apart. Wavenumbers are with the slab held still, so by the reduced mass the stretch of a bond to one of its atoms is too low, by up to about half where that atom is much the lighter.", "search": "The learned potential PET-MAD relaxed 112 starts, which were made by docking it at random sites. It then tried 64 changes to the lowest. Another learned potential relaxed 144 more starts. DFT relaxed 2 of the proposed structures.", "known_errors": ["Against 9 binding energies of H, O and small molecules on Ru, Rh and Ir, derived from measurements, the mean absolute error was 0.33 eV (29% of the mean size) in rev-vdW-DF2, 0.49 (43%) in r²SCAN+rVV10, 0.33 (29%) in optB88-vdW and 0.29 (25%) in RPBE. In rev-vdW-DF2, all of them were too strong. RPBE's error is mostly that of NH₃ and two alkanes, which it binds too weakly or not at all. In rev-vdW-DF2, 7 differences between them of over 0.2 eV (0.61 on average) were 25% off, and 100% had the right sign. So rev-vdW-DF2 missed our pass mark (0.2 eV and 25%, with differences under 50% off and 85% right in sign). Trends between faces are barely tested. No measured case had a halogen, a precursor or a large ligand, or was on Mo or a compound.", "A random 75 early fragments were searched again, about three times as hard and from another seed. In rev-vdW-DF2 that found a state over 0.1 eV lower (3% of a mean formation energy) in 6 of them, by at most 0.8 eV. The larger ones among them had had about 50 to 65 starts on PET-MAD, where later ones have 112."], "first_starts_that_became_something_else_on_PET-MAD": {"CH3NCH2* + H*": 12, "CH3NCH* + 2 H*": 3}, "formation_energy_eV": {"reaction": "2 CH4(g) + NH3(g) → N(CH3)2* + 2.5 H2(g)", "rev-vdW-DF2": 1.36, "r²SCAN+rVV10": 1.51, "optB88-vdW": 1.31, "RPBE": 2.59, "range": "1.28 eV, 76% of their mean size (0.20 eV without RPBE)", "signs": "agree"}, "in_rev-vdW-DF2": {"bonded": "N to 1 Al and 1 Ir", "bonds_to_the_slab_Å": {"N5–Al(s)": [1.98], "N5–Ir(s)": [2.24]}, "own_bonds_Å": {"C1–H2": 1.1, "C1–H3": 1.11, "C1–H4": 1.11, "C1–N5": 1.48, "N5–C6": 1.47, "C6–H7": 1.1, "C6–H8": 1.1, "C6–H9": 1.1}, "bader_charge_e": -0.59, "bader_charges_e": {"C1": 0.3, "H2": 0.01, "H3": 0.01, "H4": 0.01, "N5": -1.21, "C6": 0.31, "H7": -0.03, "H8": 0.01, "H9": 0.02}, "work_function_eV": {"clean": 5.22, "with_it": 4.54}, "d_band_centre_of_the_bonded_atoms_when_clean_eV": -1.69, "largest_move_of_a_slab_atom_Å": 0.22, "wavenumbers_cm-1": "111 130 158 239 265 282 310 422 511 892 998 1056 1107 1120 1176 1371 1378 1394 1412 1428 1445 2778 2879 2905 2934 2953 2972", "poses_and_their_eV_above_it_on_the_structures_mesh": [["N to 1 Al and 1 Ir", 0.0], ["N to 1 Ir", 0.33]], "structure_Å": "C1 0.00 0.00 2.52; H2 -0.46 0.91 2.94; H3 0.32 -0.67 3.34; H4 -0.77 -0.54 1.93; N5 1.16 0.34 1.67; C6 2.16 0.93 2.57; H7 3.15 1.04 2.08; H8 2.33 0.26 3.44; H9 1.84 1.92 2.93; Al(s) 1.61 -0.92 0.21; Ir(s) 0.59 1.53 -0.15"}, "run_times": ["a search for a fragment's poses with the learned potential PET-MAD (73 atoms): 408 s on 16 vCPUs (AMD EPYC).", "relaxations with a learned potential, and not DFT (73 atoms): 23 s on one shared H100.", "rev-vdW-DF2 relaxation of a slab, 3 runs (64 to 73 atoms): 18 to 174 s each on 16 vCPUs (AMD EPYC, Intel Xeon).", "rev-vdW-DF2 single point on a slab, with a search for lower electronic states, 3 runs (64 to 73 atoms): 18 to 177 s each on 16 vCPUs (AMD EPYC).", "r²SCAN+rVV10 single point on a slab, with a search for lower electronic states, 2 runs (64 to 73 atoms): 67 to 444 s each on 16 vCPUs (AMD EPYC, Intel Xeon).", "optB88-vdW single point on a slab, with a search for lower electronic states, 2 runs (64 to 73 atoms): 24 to 31 s each on 16 vCPUs (AMD EPYC).", "RPBE single point on a slab, with a search for lower electronic states, 2 runs (64 to 73 atoms): 18 to 26 s each on 16 vCPUs (AMD EPYC).", "rev-vdW-DF2 force constants of an adsorbate by finite differences in the DFT code, 2 runs (73 atoms): 205 to 673 s each on 16 vCPUs (AMD EPYC, Intel Xeon)."]}